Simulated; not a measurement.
{"formula": "GeTe", "space_group": "Fm-3m", "property": "the electronic and static permittivities, Born charges and optical vibrations at Γ", "method": {"name": "a repeat of the dielectric response, starting from the crystal as relaxed in r²SCAN+rVV10", "program": "VASP 6.6.1", "as_run": ["The electronic permittivity wasn't repeated. In r²SCAN+rVV10 the least direct gap is only 0.12 eV, under our limit of 0.3 eV, below which the response to a field may not be converged. The ions' part of the permittivity wasn't repeated."], "the_first_calculation_in_general": "Perturbation theory gives the electronic permittivity and, except in most magnets, the Born charges. Where it can't take the ground state's functional, another stands in. Harmonic vibrations give the ions' part. Against measurements, r²SCAN's electronic permittivity was typically 5% off (HSE06's 2%), at worst 31% high or 66% low, and the top frequency 3%. Across 120 crystals, r²SCAN's static permittivity was typically 4% off below 20, and 21% above. Our DFT code gives the electrons' response and force constants. A repeat uses VASP. Our own scripts take slopes where runs give only forces or Berry phases, impose symmetry and sum rules, find the modes, and apply Gonze and Lee's formulas.", "caveats": ["An imaginary frequency means that in r²SCAN+rVV10 the crystal would distort along that vibration.", "At room temperature the crystal is rhombohedral, so a measurement may be of that form and not of this one."]}, "notes": ["VASP calculated the vibrations at Γ from displacements in r²SCAN+rVV10, for the crystal as our DFT code relaxed it."], "caution": "Some of these results are doubtful; see the notes after them.", "values": {"lowest_optical_vibration_at_Γ_in_cm⁻¹": -117, "highest_vibration_at_Γ_without_the_longitudinal_shift_in_cm⁻¹": -117}, "structure": {"cell": {"a": 5.945}, "sites": [["Ge", "4a", 0, 0, 0], ["Te", "4b", 0.5, 0.5, 0.5]], "relaxed_in": "r²SCAN+rVV10", "starting_structure": "a calculated one from the Materials Project"}, "notes_on_the_results": {"notes": ["The electronic permittivity wasn't repeated. In r²SCAN+rVV10 the least direct gap is only 0.12 eV, under our limit of 0.3 eV, below which the response to a field may not be converged. The ions' part of the permittivity wasn't repeated.", "The Born charges weren't repeated either, so only the lowest and highest transverse frequencies count as repeated.", "Optical vibrations at Γ in cm⁻¹: 117i (×3). Its kinetic energy is 64% Ge and 36% Te. In a polar crystal these are the transverse frequencies.", "An imaginary frequency means that in r²SCAN+rVV10 the crystal would distort along that vibration. Moving the atoms along the vibration at 117i cm⁻¹ would lower the space group to I4mm, R3m or Imm2, or further, depending on how its components are combined."]}, "run_times": {"this_calculation": ["VASP, r²SCAN+rVV10 forces in one displaced cell for Γ phonons, 4 runs (2 atoms, 9×9×9 k-mesh): 43 to 45 s each on 16 vCPUs (AMD EPYC), summing to 3.0 min."]}}